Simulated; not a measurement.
{"formula": "KNO3", "space_group": "R3m", "property": "surface energy and band edges", "of": {"face": "(0 0 0 1)", "terminations": ["K, with NO3 at 0.90 Å beneath it as cut", "NO3, with K at 0.90 Å beneath it as cut"]}, "method": {"name": "r²SCAN on a slab", "program": "dft"}, "notes": ["The cut breaks 11.7 K–O (2.79 Å) bonds per nm², for the two new faces together.", "The slab's two sides differ, so its energy and stress are their means, and any pair of numbers is in the order of the terminations.", "The slab is bare and stoichiometric. A learned potential (PET-OMat) chose its cut.", "The remaining notes are on the crystal's structure and ground state.", "The gap in r²SCAN is typically 20 to 30% too narrow, by our tests."], "caution": "Some of these results are doubtful; see the notes after them.", "structure": {"cell": {"a": 5.446, "c": 8.827}, "sites": [["K", "3a", 0, 0, 0], ["N", "3a", 0, 0, 0.4362], ["O", "9b", 0.1329, 0.8671, 0.4348]], "relaxed_in": "r²SCAN", "starting_structure": "a measured one from the Crystallography Open Database", "slab": {"atoms": 35, "thickness_A": 20.6, "surface_cell": {"a": 5.45, "b": 5.45, "gamma": 120.0}}}, "values": {"mean_surface_energy_J_per_m2": null, "ionisation_energy_eV": null, "electron_affinity_eV": null}, "ground_state": {"method": "r²SCAN", "program": "dft", "energy_above_hull_meV_per_atom": 0, "magnetic_order": "none"}, "notes_on_the_results": {"notes": ["Those differ slightly, which adds to the error of any difference between the runs, and can by itself fail a check.", "As cut, the slab has an electric field inside, from a polar cut or from charge that passes between its sides, and it wasn't relaxed. Another termination of this face needn't have one. Such a field tilts a slab's levels, and makes its energy depend on its thickness. So its figures are unreliable, and none is given as a value."], "on_the_method": {"known_error": "None applies, since it gives no value."}}, "run_times": {"this_property": ["The learned potential PET-OMat, first guess at the structure, which DFT may not use (5 atoms): 11 s on 4 vCPUs (AMD EPYC).", "The learned potential PET-OMat, screening and relaxations of candidate slabs, 5 runs (at most 128 atoms): from 1.9 min (1 face) to 6.2 min (12 faces) on 16 vCPUs (AMD EPYC), summing to 15 min.", "r²SCAN single point, 9 runs: from 13 s (35 atoms, 20 k-points, cell with vacuum) to 2.4 min (70 atoms, 60 k-points, cell with vacuum) on 16 vCPUs (AMD EPYC), summing to 8.6 min.", "r²SCAN single point, 11 runs: from 5 s (5 atoms, 144 k-points) to 73 s (5 atoms, 2,730 k-points) on 4 vCPUs (AMD EPYC), summing to 4.3 min.", "r²SCAN relaxation in a fixed cell, 2 runs (12 k-points, cell with vacuum): 16 s (30 atoms, 5 steps) and 22 s (40 atoms, 6 steps) on 16 vCPUs (AMD EPYC).", "r²SCAN single point with band energies (40 atoms, 15 k-points, bands at 35 k-points, cell with vacuum): 36 s on 16 vCPUs (AMD EPYC).", "r²SCAN single point with band energies, 2 runs (5 atoms, bands at 1 k-point): 5 s (80 k-points) and 5 s (108 k-points) on 4 vCPUs (AMD EPYC).", "HSE06 single point with band energies (5 atoms, 80 k-points, bands at 1 k-point): 7 s on 16 vCPUs (AMD EPYC).", "HSE06 single point (30 atoms, 6 k-points, cell with vacuum): 26 s on 16 vCPUs (AMD EPYC).", "r²SCAN single point (35 atoms, 16 k-points, cell with vacuum): 38 s on 4 vCPUs (AMD EPYC).", "r²SCAN single point (35 atoms, 100 k-points, cell with vacuum): 47 s on 16 vCPUs (AMD EPYC).", "Together these used 7.5 vCPU-hours.", "These runs were for 6 cuts of its faces together."]}}